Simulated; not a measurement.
{"formula": "Ti3NbSn2", "space_group": "Cmmm", "property": "Bader charges", "method": {"name": "r²SCAN, with Bader's analysis of the density", "program": "our DFT code", "known_error": "In our tests on over 100 crystals, our DFT code's and VASP's mean charges of an element differed by 0.01 e in the median, and by about 0.3 e at most, in perchlorates, where our DFT code's match a calculation with all the electrons."}, "notes": ["A Bader charge is not an oxidation state: in a salt it's usually smaller, and in an alloy it also counts how the atoms share the space.", "Our own script averages the atoms' charges, and gives any maximum of the density on a bond between two like atoms of a non-metal or metalloid to those atoms.", "Electrons between the atoms, as in an electride, count as an atom's unless the density has a maximum there.", "The values leave out spin–orbit coupling."], "caution": "The crystal's structure or ground state is in some doubt; see the notes after the results.", "values": {"mean_charges_e": {"Ti": 0.93, "Nb": -0.23, "Sn": -1.28}, "mean_basin_volumes_Å3": {"Ti": 12.7, "Nb": 20.7, "Sn": 25.8}}, "structure": {"cell": {"a": 4.402, "b": 13.434, "c": 3.728}, "sites": [["Ti", "2a", 0, 0, 0], ["Ti", "4i", 0, 0.3305, 0], ["Nb", "2c", 0.5, 0, 0.5], ["Sn", "4j", 0, 0.1562, 0.5]], "relaxed_in": "r²SCAN", "starting_structure": "a calculated one from the Alexandria database"}, "ground_state": {"method": "r²SCAN", "program": "our DFT code", "energy_above_hull_meV_per_atom": 27, "magnetic_order": "ferromagnetic", "kind_of_order_is_decided_in_this_method": false}, "notes_on_the_results": {"notes": ["The remaining notes are on the crystal's structure and ground state.", "The crystal lies 27 meV per atom above another structure of this formula, one built by analogy with a form of Ti₃NbAl₂, in space group P-3m1.", "The magnetic order is undecided, since the lowest states are too close to rank with confidence. DFT often gives a metal weak moments that the real one lacks, so this one's may not be real."]}, "run_times": {"this_property": ["Our DFT code, r²SCAN single point with Bader charges (6 atoms, 768 k-points, spin-polarised): 2.1 min on 4 vCPUs (AMD EPYC)."]}}